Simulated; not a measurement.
{"formula": "Rb2KH3", "space_group": "Immm", "property": "band gap", "method": {"name": "HSE06, without phonons or spin–orbit coupling, but for the values that name the coupling", "program": "dft", "known_error": "In our tests on crystals other than halides to which it gave 4 to 6 eV, HSE06 missed 14 measured band gaps by 0.4 eV on average, nearly always too narrow, and 28 edges of absorption by as much, either way."}, "notes": ["Coordinates of k are in the reciprocal axes of the conventional cell."], "values": {"band_gap_eV": 4.05, "gap_type": "direct", "valence_top_at": "zone-boundary point k = (0.5, 0.5, 0)", "conduction_bottom_at": "zone-boundary point k = (0.5, 0.5, 0)", "least_direct_gap_eV": 4.05, "band_gap_with_spin_orbit_eV": 4.05}, "structure": {"cell": {"a": 4.117, "b": 5.854, "c": 12.408}, "sites": [["Rb", "4i", 0, 0, 0.3333], ["K", "2a", 0, 0, 0], ["H", "2d", 0.5, 0, 0.5], ["H", "4j", 0.5, 0, 0.1579]], "relaxed_in": "r²SCAN+rVV10", "starting_structure": "a calculated one from the Alexandria database"}, "ground_state": {"method": "r²SCAN+rVV10", "program": "dft", "energy_above_hull_meV_per_atom": 4, "band_gap_eV": 3.38, "magnetic_order": "none"}, "notes_on_the_results": {"notes": ["The valence bands are as high at the zone-boundary point k = (0, 0.5, 0.5), to within 0.01 eV.", "Spin–orbit coupling doesn't change the gap in r²SCAN on this structure, and so is taken not to change HSE06's."]}, "run_times": {"this_property": ["HSE06 single point with band energies (6 atoms, 48 k-points, bands at 3 k-points): 6 s on 16 vCPUs (AMD EPYC).", "r²SCAN single point, 2 runs (6 atoms): 4 s (64 k-points) and 6 s (243 k-points) on 4 vCPUs (Intel Xeon).", "r²SCAN single point with band energies, 3 runs (6 atoms, 64 k-points): from 5 s (bands at 13 k-points) to 8 s (bands at 93 k-points) on 4 vCPUs (Intel Xeon), summing to 20 s.", "r²SCAN+SOC single point with band energies (6 atoms, 64 k-points, with a search for the band edges over many further k-points): 4 s on 16 vCPUs (AMD EPYC).", "Together these used 4.7 vCPU-minutes.", "Of these, the runs added for a study of the band edges with spin–orbit coupling (methods run: r²SCAN, r²SCAN+SOC) used 3.1 vCPU-minutes.", "A calculation may also rest on runs that weren't added for it."]}}